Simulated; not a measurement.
{"formula": "LiHgPS4", "space_group": "I-4", "property": "lattice thermal conductivity", "of": {"temperature_K": 300}, "method": {"name": "the phonons' Boltzmann equation with three-phonon, four-phonon and isotope scattering, and wave-like tunnelling between branches, on forces from r²SCAN", "program": "The DFT code, phono3py 4.13 and FourPhonon 1.3, with our own scripts for the force constants", "known_error": "In our test of r²SCAN near 300 K on 7 crystals with such strongly damped phonons, it was typically a factor of 1.4 from the measured value, and mostly too low."}, "notes": ["The crystal is taken as perfectly ordered, and any mixing of its elements on one kind of site, as in a solid solution, would usually lower the conductivity, and greatly if their masses differ widely.", "The conductivity is a mean over directions, for the perfect lattice as it is at 0 K, whether or not that survives to this temperature.", "The force constants were fitted to the forces in 206 randomly displaced supercells, with Born charges found by perturbation theory with r²SCAN.", "The strongest bonds set the cubic forces' share, which says little of a loosely held atom.", "The carriers' medians are weighted by the heat that each mode carries, and that of the free path needn't be the product of the other two. These medians follow whichever modes still carry the heat, so more scattering can raise them.", "Branches are counted from the lowest at each wavevector.", "The phonons' mesh has 1,694 wavevectors, and a listed mode's share of the heat is that of all its equivalent wavevectors together. The modes nearest Γ also stand for the longer waves that the mesh misses, so their shares, and those of the lowest frequencies, depend on the mesh. The four-phonon rates are sampled at random, so the lifetime and share of a mode that is scattered mostly that way can be far off.", "Tunnelling between branches is in the conductivity, and is left out of the shares of the heat and of the medians.", "Wavevectors q are in the reciprocal axes of the conventional cell.", "The values leave out spin–orbit coupling.", "The remaining notes are on the crystal's structure and ground state.", "The gap in r²SCAN is typically 20 to 30% too narrow, by our tests."], "caution": "Some of these results are doubtful; see the notes after them.", "values": {"conductivity_W_per_m_K": 0.77, "conductivity_by_axis_W_per_m_K": {"a": 0.69, "b": 0.69, "c": 0.93}, "isotopically_pure_conductivity_W_per_m_K": 0.77, "conductivity_in_100_nm_grains_W_per_m_K": 0.58, "conductivity_by_axis_within_one_100_nm_grain_W_per_m_K": {"a": 0.55, "b": 0.55, "c": 0.64}, "frequency_below_which_heat_is_carried_in_100_nm_grains_cm-1": {"50%": 25, "90%": 140}, "percent_of_heat_by_the_lowest_three_branches_in_100_nm_grains": 70, "lattice_thermal_diffusivity_mm2_per_s": 0.51, "isochoric_heat_capacity_MJ_per_m3_K": 1.5, "heat_carriers": {"median_free_path_nm": 31, "median_speed_km_per_s": 1.7, "median_lifetime_ps": 18, "percent_of_heat_capacity_that_carries_half_the_heat": 0.29}, "frequency_below_which_heat_is_carried_cm-1": {"50%": 20, "90%": 113}, "percent_of_heat_by_frequency_cm-1": {"0 to 25": 60, "25 to 50": 19, "50 to 75": 5, "75 to 100": 4, "100 to 125": 2, "125 to 150": 3, "150 to 175": 1, "175 to 200": 0, "200 to 225": 0, "225 to 250": 0, "over 250": 5}, "percent_of_heat_by_branch": {"1": 25, "2": 29, "3": 25, "4": 2, "5": 4, "6": 5, "7 to 21": 9}, "modes_that_carry_the_most_heat": [{"branch": 2, "at": "q = (1/11, 0, 1/7)", "equivalent_wavevectors": 8, "frequency_cm-1": 14, "speed_km_per_s": 2.4, "lifetime_ps": 38, "percent_of_heat": 6.6}, {"branch": 3, "at": "q = (0, 0, 1/7)", "equivalent_wavevectors": 2, "frequency_cm-1": 17, "speed_km_per_s": 3.1, "lifetime_ps": 74, "percent_of_heat": 6.2}, {"branch": 3, "at": "q = (1/11, 0, 0)", "equivalent_wavevectors": 4, "frequency_cm-1": 16, "speed_km_per_s": 2.9, "lifetime_ps": 40, "percent_of_heat": 5.6}, {"branch": 3, "at": "q = (1/11, 0, 1/7)", "equivalent_wavevectors": 8, "frequency_cm-1": 25, "speed_km_per_s": 3.0, "lifetime_ps": 19, "percent_of_heat": 5.1}, {"branch": 2, "at": "q = (1/11, 0, 0)", "equivalent_wavevectors": 4, "frequency_cm-1": 11, "speed_km_per_s": 2.0, "lifetime_ps": 63, "percent_of_heat": 4.2}, {"branch": 1, "at": "q = (0, 0, 1/7)", "equivalent_wavevectors": 2, "frequency_cm-1": 10, "speed_km_per_s": 1.9, "lifetime_ps": 92, "percent_of_heat": 3.2}, {"branch": 2, "at": "q = (0, 0, 1/7)", "equivalent_wavevectors": 2, "frequency_cm-1": 10, "speed_km_per_s": 1.9, "lifetime_ps": 92, "percent_of_heat": 3.2}, {"branch": 3, "at": "q = (1/11, 1/11, 0)", "equivalent_wavevectors": 4, "frequency_cm-1": 21, "speed_km_per_s": 2.7, "lifetime_ps": 28, "percent_of_heat": 3.1}], "heat_capacity_weighted_anharmonic_linewidth_percent_of_frequency": 5.5, "cubic_forces_at_classical_thermal_displacements_percent_of_harmonic": 19, "four_phonon_percent_of_heat_carrying_phonons_scattering": 35, "tunnelling_percent_of_conductivity": 18}, "structure": {"cell": {"a": 5.952, "c": 9.345}, "sites": [["Li", "2a", 0, 0, 0], ["Hg", "2b", 0, 0, 0.5], ["P", "2c", 0, 0.5, 0.25], ["S", "8g", 0.2012, 0.2807, 0.1396]], "relaxed_in": "r²SCAN", "starting_structure": "a calculated one, made by putting other elements into a structure from the Materials Project or the Crystallography Open Database and relaxing it with the learned potential PET-OMat"}, "ground_state": {"method": "r²SCAN", "program": "dft", "energy_above_hull_meV_per_atom": 0, "magnetic_order": "none"}, "notes_on_the_results": {"notes": ["The conductivity would be 51% higher without four-phonon scattering, and unchanged in the relaxation-time approximation.", "Our own correction for the longest sound waves, which phono3py's mesh samples poorly, gives 14% of the conductivity.", "The grains' walls are taken to scatter every phonon. The conductivity in grains includes 0.14 W/(m K) of tunnelling, which was calculated again with the walls' scattering added to the modes' widths. The values by axis within one grain include tunnelling.", "Tunnelling isn't calculated again for the mean values without four-phonon scattering and with one isotope of each element, but is held at 0.14 W/(m K).", "By the fitted force constants, the lowest optical mode at Γ is 44 cm⁻¹, with 65% of its kinetic energy on S and 27% on Hg; and the lowest mode of the waves that double the cell, at q = (1/2, 0, 1/2), is 23 cm⁻¹, with 79% of its kinetic energy on Hg and 17% on S. Under 40 cm⁻¹ the fit can be off by tens of cm⁻¹, and can hide a weak instability. A mode can be low because its atoms are heavy, so these shares needn't show which atom is held most loosely.", "At 300 K its phonons are strongly damped. Heat then also shifts their frequencies, which is left out, and can change the value by a third or more.", "A separate calculation of its harmonic spectrum, by frozen waves, found no imaginary mode at its own wavevectors."]}, "run_times": {"this_property": ["Drawing of randomly displaced supercells: 1 s on 4 vCPUs (Intel Xeon).", "r²SCAN single point, 188 runs: from 7 s (21 atoms, 18 k-points) to 43 s (35 atoms, 9 k-points) on 4 vCPUs, summing to 50 min.", "r²SCAN single point, 22 runs: from 5 s to 12 s (both of those: 35 atoms, 12 k-points) on 16 vCPUs, summing to 3.0 min.", "r²SCAN DFPT permittivity and Born charges with their ground state (7 atoms, 5×5×5 k-mesh, further k-points of its own for the field's response): 16 s on 16 vCPUs (Intel Xeon).", "phono3py and FourPhonon, phonon Boltzmann transport with three-phonon scattering and randomly sampled four-phonon processes, after a fit of force constants to given forces (7 atoms, 1,694 three-phonon q-points): 3.5 min on 16 vCPUs (AMD EPYC).", "Together these used 5.1 vCPU-hours."]}}